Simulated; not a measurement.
{"material": "amorphous SiO₂/largely crystalline HfO₂ with an oxide layer of 75% Li and 25% W", "family": "dipole layers between amorphous silica and largely crystalline hafnia", "design": {"dopant": "Li", "codopant": "W", "share": 25}, "added_cations_1e14_per_cm2": {"Li": 5.44, "W": 1.81}, "method": "Learned potentials made this structure. NEP89 quenched the two films, and PET-MAD relaxed them, and then, with every mass set to 25 u, melted the middle of the stack at 5000 K, held it at 3200 K for 4.5 ps, cooled it to 1400 K in 9 ps and then to 100 K, and relaxed it. r²SCAN at 500 eV (PAW, Γ point, dipole correction) then relaxed it for up to 12 steps, towards 0.12 eV/Å. Atoms tagged 0 stayed where the potentials put them, and those tagged 2 moved as one body. The undoped stacks' and crystalline oxides' values were calculated beforehand in the DFT code, with the same PAW files. A threshold shift is the vacuum step of a blank, which is the same stack with a layer of HfO₂, less this stack's.", "check_against_measurements": "This method missed its check: for six elements, differences between mean shifts were 0.32 V off, where 0.25 was allowed and predicting no change gives 0.44. That supports a large change's direction, and not its size. The other quantities are unchecked. No measured shift was compared for Li. No measured shift was compared for W.", "limits": "There is no silicon channel, gate metal or fixed charge, and the layer was put at the interface by hand. The potentials have no explicit long-range electrostatics. PET-MAD's energies favour large dipoles more than r²SCAN's do, so it probably exaggerates differences between layers. The slab's free faces can set its gap. The melt's height is fixed by an assumed volume for each oxide, which the added thickness mostly repeats.", "note": "This is one small glass. Its step scatters from glass to glass by 0.6 to 1.2 V, depending on the layer, so only the mean of many is a prediction. A state's shares are as the DFT code divides it among the atoms, and another division would give other shares.", "zero_of_the_shifts": "The blank only adds HfO₂ to HfO₂, which should shift nothing, yet its vacuum step lies 0.26 ± 0.05 V from that of the stack with no layer, for an unknown cause. So the zero of these shifts is unsure by about that much, and those from the blank were mostly more negative than the measured ones.", "threshold_shift_of_all_cells_V": {"mean": -0.741, "standard_error": 0.079, "cells": 127, "mean_from_the_stack_with_no_layer": -0.474}, "r2SCAN": {"vacuum_step_hafnia_less_silica_eV": -0.714, "slab_gap_eV": 2.757, "highest_filled_state_shares": {"O": 0.95, "Si": 0.0, "Hf": 0.05, "Li": 0.0, "W": 0.0}, "lowest_empty_state_shares": {"O": 0.38, "Si": 0.01, "Hf": 0.05, "Li": 0.0, "W": 0.55}, "threshold_shift_V": -0.237, "largest_force_left_eV_per_angstrom": 0.086, "dopants": {"Li": {"effective_coordination_number": 3.16, "oxygen_bond_angstrom": 1.925, "share_of_its_oxygens_on_Si": 0.37, "share_of_its_oxygens_on_Hf": 0.79}, "W": {"effective_coordination_number": 4.61, "oxygen_bond_angstrom": 1.825, "share_of_its_oxygens_on_Si": 0.3, "share_of_its_oxygens_on_Hf": 0.7}}, "Si_O_Si_bridges": 42, "oxygens_on_one_Si": 12, "O_O_bonds": 0}, "structure_from_the_learned_potentials": {"cell_angstrom": [10.5, 10.5, 28.0], "elements": "O O O O Si O O Si O O O Si O O Si O O Si O O O O O O O O O O Si O Si O Si O O Si O Si O O O O Si O Si O O Si O O Si Si Si O O Si O O O O O Si Si O Si Si O Si Si Si O O O O O O O O O O Hf Hf Hf Hf Hf O Hf O O Hf Hf O O O O O O O O Hf O O O Hf Hf O Hf O O Hf Hf O Hf O O Hf O O O O O O Hf O O Hf Hf Hf O O Hf Hf Hf O Hf O O O O O O O O O O O Li Li O Li O O Li Li O Li W O O O W", "tags": "01000010101100001000110010110110011101110110101010101000111111100011011021212121222121112212122222112212122111122221211112211211211122221111122111111111111111111", "positions_angstrom": [[1.927, 1.31, 7.567], [8.536, 9.54, 12.307], [3.949, 4.829, 5.795], [0.362, 1.265, 5.446], [1.901, 1.433, 5.934], [4.692, 8.739, 5.311], [5.512, 3.383, 15.085], [2.369, 4.428, 5.925], [10.195, 4.151, 13.96], [0.579, 6.617, 7.369], [0.548, 5.764, 11.778], [5.142, 4.095, 13.689], [9.398, 4.539, 7.146], [5.057, 4.369, 7.996], [8.849, 8.543, 5.991], [2.846, 0.21, 5.419], [0.651, 9.932, 12.442], [0.757, 1.27, 8.683], [10.086, 7.746, 5.27], [2.122, 8.178, 5.79], [9.668, 1.176, 11.341], [10.159, 6.146, 15.847], [7.41, 8.107, 5.358], [7.438, 3.297, 8.372], [7.381, 6.699, 13.869], [5.612, 6.641, 6.605], [4.883, 7.859, 9.468], [6.153, 5.263, 9.954], [5.364, 5.053, 6.565], [8.49, 2.094, 14.303], [3.416, 1.617, 12.73], [6.166, 9.104, 7.429], [8.04, 3.655, 6.895], [1.92, 1.635, 12.045], [10.355, 5.138, 9.47], [8.707, 8.32, 9.158], [9.86, 1.13, 7.878], [0.762, 0.689, 11.315], [5.489, 2.658, 10.004], [0.798, 2.507, 9.664], [2.357, 2.89, 5.372], [8.524, 9.834, 9.682], [7.124, 5.909, 12.465], [6.804, 4.389, 6.084], [9.283, 3.391, 15.006], [1.598, 4.3, 7.381], [6.035, 6.977, 11.737], [5.981, 8.136, 6.122], [7.023, 0.888, 11.173], [1.528, 5.65, 5.171], [5.551, 1.129, 10.547], [9.491, 1.085, 6.291], [6.087, 3.859, 9.117], [8.904, 10.156, 5.84], [3.611, 9.394, 7.617], [0.962, 7.053, 5.852], [4.018, 3.142, 12.946], [9.843, 7.596, 10.08], [8.466, 5.784, 11.527], [1.043, 0.049, 9.824], [6.458, 4.44, 12.732], [8.446, 0.138, 11.096], [6.05, 6.887, 10.082], [8.875, 8.168, 7.565], [4.966, 9.235, 8.508], [0.256, 5.11, 7.884], [7.39, 7.457, 9.464], [9.884, 6.11, 10.723], [3.306, 9.262, 6.018], [9.874, 9.307, 13.235], [5.248, 0.039, 9.397], [8.444, 2.309, 6.071], [2.622, 6.614, 22.767], [9.292, 6.016, 18.824], [2.618, 1.365, 22.77], [4.654, 2.895, 17.796], [6.119, 9.054, 22.826], [6.753, 6.028, 16.917], [4.366, 1.404, 20.816], [9.98, 7.742, 13.575], [9.62, 5.243, 21.296], [4.37, 2.657, 22.4], [0.871, 7.906, 22.398], [3.59, 6.506, 15.548], [7.868, 7.907, 22.397], [4.504, 5.268, 16.976], [0.474, 6.082, 17.68], [9.17, 9.783, 19.053], [7.869, 1.407, 20.815], [0.87, 2.656, 22.398], [8.151, 6.476, 15.71], [2.62, 9.054, 22.829], [2.254, 6.578, 13.993], [0.871, 4.128, 21.01], [0.866, 1.405, 20.814], [2.62, 3.806, 22.827], [9.618, 6.611, 22.768], [7.867, 6.656, 20.813], [4.297, 8.23, 14.418], [3.314, 9.661, 15.371], [6.118, 6.613, 22.768], [9.62, 3.802, 22.821], [2.336, 2.229, 18.219], [2.622, 10.493, 21.301], [10.338, 9.352, 16.682], [6.119, 1.364, 22.77], [6.119, 5.243, 21.297], [10.214, 2.688, 16.188], [0.69, 8.009, 17.921], [8.242, 7.937, 18.994], [6.223, 4.001, 16.953], [7.869, 9.38, 21.01], [6.12, 10.493, 21.3], [9.62, 9.051, 22.821], [6.12, 3.805, 22.824], [7.812, 1.164, 18.596], [4.367, 6.654, 20.811], [8.665, 0.264, 16.863], [7.486, 3.061, 18.206], [8.611, 8.074, 16.904], [8.13, 4.315, 15.679], [4.369, 4.127, 21.01], [4.369, 7.905, 22.398], [6.671, 1.506, 16.307], [3.465, 0.8, 14.134], [7.87, 2.657, 22.398], [0.462, 6.042, 13.788], [4.139, 0.978, 18.58], [4.37, 9.378, 21.011], [3.835, 7.796, 17.07], [2.989, 4.171, 17.823], [4.856, 6.749, 18.611], [9.621, 10.492, 21.298], [0.873, 9.379, 21.011], [2.62, 5.242, 21.297], [7.869, 4.129, 21.009], [6.069, 0.384, 19.115], [6.025, 5.212, 19.193], [4.6, 5.562, 14.038], [9.501, 10.011, 14.702], [0.792, 4.086, 18.16], [9.62, 1.36, 22.77], [0.869, 6.654, 20.813], [2.87, 5.597, 19.122], [2.079, 5.36, 16.416], [2.758, 10.292, 19.25], [1.519, 8.945, 19.223], [6.102, 8.395, 13.685], [4.175, 0.26, 16.743], [7.858, 4.654, 19.094], [6.327, 8.054, 18.877], [1.456, 9.12, 15.524], [3.841, 6.986, 12.935], [4.811, 1.664, 15.587], [9.714, 2.022, 18.998], [0.926, 3.869, 10.717], [7.817, 0.647, 15.243], [4.437, 0.903, 11.684], [0.758, 0.505, 17.34], [6.73, 10.05, 14.439], [0.489, 2.232, 17.825]]}, "structure_after_r2SCAN": {"cell_angstrom": [10.5, 10.5, 28.0], "elements": "O O O O Si O O Si O O O Si O O Si O O Si O O O O O O O O O O Si O Si O Si O O Si O Si O O O O Si O Si O O Si O O Si Si Si O O Si O O O O O Si Si O Si Si O Si Si Si O O O O O O O O O O Hf Hf Hf Hf Hf O Hf O O Hf Hf O O O O O O O O Hf O O O Hf Hf O Hf O O Hf Hf O Hf O O Hf O O O O O O Hf O O Hf Hf Hf O O Hf Hf Hf O Hf O O O O O O O O O O O Li Li O Li O O Li Li O Li W O O O W", "tags": "01000010101100001000110010110110011101110110101010101000111111100011011021212121222121112212122222112212122111122221211112211211211122221111122111111111111111111", "positions_angstrom": [[1.927, 1.31, 7.567], [8.612, 9.497, 12.228], [3.949, 4.829, 5.795], [0.362, 1.265, 5.446], [1.901, 1.433, 5.934], [4.692, 8.739, 5.311], [5.64, 3.461, 14.934], [2.369, 4.428, 5.925], [10.495, 4.209, 13.805], [0.579, 6.617, 7.369], [0.624, 5.868, 11.726], [5.243, 4.118, 13.529], [9.398, 4.539, 7.146], [5.057, 4.369, 7.996], [8.849, 8.543, 5.991], [2.846, 0.21, 5.419], [0.738, 9.875, 12.327], [0.757, 1.27, 8.683], [10.086, 7.746, 5.27], [2.122, 8.178, 5.79], [9.732, 1.162, 11.346], [10.385, 6.202, 15.758], [7.41, 8.107, 5.358], [7.438, 3.297, 8.372], [7.454, 6.759, 13.764], [5.612, 6.641, 6.605], [4.877, 7.852, 9.441], [6.197, 5.29, 9.899], [5.364, 5.053, 6.565], [8.738, 2.196, 14.116], [3.492, 1.622, 12.69], [6.166, 9.104, 7.429], [8.04, 3.655, 6.895], [1.99, 1.612, 12.016], [10.373, 5.139, 9.465], [8.731, 8.354, 9.149], [9.86, 1.13, 7.878], [0.829, 0.685, 11.27], [5.506, 2.662, 10.001], [0.809, 2.487, 9.693], [2.357, 2.89, 5.372], [8.574, 9.882, 9.63], [7.187, 5.94, 12.393], [6.804, 4.389, 6.084], [9.523, 3.484, 14.825], [1.598, 4.3, 7.381], [6.063, 6.992, 11.686], [5.981, 8.136, 6.122], [7.082, 0.897, 11.143], [1.528, 5.65, 5.171], [5.603, 1.128, 10.529], [9.491, 1.085, 6.291], [6.095, 3.864, 9.112], [8.904, 10.156, 5.84], [3.611, 9.394, 7.617], [0.962, 7.053, 5.852], [4.096, 3.158, 12.832], [9.89, 7.636, 10.034], [8.521, 5.819, 11.454], [1.07, 0.037, 9.775], [6.575, 4.44, 12.592], [8.504, 0.146, 11.063], [6.068, 6.906, 10.041], [8.875, 8.168, 7.565], [4.966, 9.235, 8.508], [0.256, 5.11, 7.884], [7.401, 7.523, 9.466], [9.94, 6.158, 10.69], [3.306, 9.262, 6.018], [9.966, 9.3, 13.148], [5.284, 0.039, 9.38], [8.444, 2.309, 6.071], [2.939, 6.732, 22.556], [9.585, 6.104, 18.655], [2.935, 1.482, 22.559], [4.954, 3.049, 17.675], [6.437, 9.172, 22.615], [7.007, 6.154, 16.749], [4.684, 1.522, 20.605], [10.04, 7.752, 13.597], [9.938, 5.361, 21.085], [4.687, 2.775, 22.189], [1.188, 8.024, 22.187], [3.814, 6.607, 15.307], [8.186, 8.025, 22.186], [4.768, 5.39, 16.732], [0.777, 6.201, 17.559], [9.497, 9.905, 18.845], [8.186, 1.525, 20.604], [1.187, 2.774, 22.188], [8.396, 6.599, 15.534], [2.938, 9.172, 22.618], [2.468, 6.756, 13.758], [1.189, 4.246, 20.799], [1.183, 1.523, 20.603], [2.938, 3.923, 22.616], [9.936, 6.729, 22.557], [8.184, 6.774, 20.602], [4.517, 8.336, 14.221], [3.582, 9.674, 15.349], [6.435, 6.731, 22.557], [9.937, 3.92, 22.61], [2.64, 2.336, 17.948], [2.94, 10.611, 21.09], [10.554, 9.47, 16.532], [6.437, 1.482, 22.559], [6.437, 5.361, 21.086], [10.427, 2.812, 16.038], [0.88, 8.132, 17.803], [8.548, 8.058, 18.81], [6.488, 4.098, 16.752], [8.187, 9.497, 20.799], [6.437, 10.611, 21.089], [9.938, 9.169, 22.61], [6.438, 3.923, 22.614], [8.111, 1.323, 18.421], [4.685, 6.772, 20.6], [8.877, 0.386, 16.7], [7.782, 3.207, 18.017], [8.84, 8.193, 16.73], [8.351, 4.43, 15.438], [4.687, 4.245, 20.799], [4.687, 8.023, 22.187], [6.923, 1.721, 16.127], [3.579, 0.863, 14.112], [8.188, 2.775, 22.187], [0.699, 6.129, 13.736], [4.46, 1.126, 18.399], [4.687, 9.495, 20.8], [4.111, 7.942, 16.824], [3.27, 4.297, 17.596], [5.188, 6.856, 18.364], [9.939, 10.61, 21.087], [1.191, 9.497, 20.8], [2.938, 5.36, 21.086], [8.187, 4.247, 20.798], [6.386, 0.512, 18.922], [6.315, 5.328, 18.985], [4.71, 5.6, 13.802], [9.678, 10.1, 14.566], [1.107, 4.197, 17.983], [9.937, 1.478, 22.56], [1.186, 6.772, 20.602], [3.162, 5.721, 18.897], [2.32, 5.491, 16.188], [3.064, 10.435, 19.042], [1.741, 9.187, 18.996], [6.311, 8.526, 13.545], [4.531, 0.36, 16.597], [8.167, 4.779, 18.882], [6.633, 8.17, 18.692], [1.699, 9.162, 15.428], [4.056, 7.147, 12.705], [5.02, 1.723, 15.398], [10.013, 2.17, 18.82], [0.884, 3.856, 10.784], [8.029, 0.784, 15.091], [4.504, 0.868, 11.666], [1.009, 0.63, 17.132], [6.904, 10.206, 14.311], [0.779, 2.351, 17.631]]}, "run_times": ["melt and quench of 2 cells with the learned potential PET-MAD, 64 runs (161 atoms): 2,930 to 5,419 s each on 4 vCPUs (AMD EPYC, Intel Xeon).", "r²SCAN relaxation, 127 runs (161 atoms): 95 to 744 s each on 16 vCPUs (AMD EPYC, Intel Xeon).", "HSE06 single point, 4 runs (161 atoms): 447 to 603 s each on 16 vCPUs (AMD EPYC, Intel Xeon)."]}